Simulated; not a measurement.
{"formula": "Zn2SnTa2O8", "space_group": "C2/c", "property": "phonon spectrum", "method": {"name": "harmonic phonons by finite displacements in r²SCAN", "program": "Our DFT code for the forces and phonopy 4.13 for the interpolation, with our own scripts for the force constants and sums", "known_error": "In our tests of r²SCAN, 11 of 136 crystals with a measured structure had an imaginary mode, and in 7 crystals whose lowest mode was at 20i to 73i cm⁻¹, VASP's lay within 9 cm⁻¹ of it."}, "notes": ["The force constants are from frozen waves at 6 distinct wavevectors, on a superlattice that is at least 10 Å across.", "The LO–TO splitting is from Born charges and ε∞ found by perturbation theory in our DFT code with r²SCAN.", "The optical frequencies at Γ are without the shift of the longitudinal modes.", "The zone's boundary is listed only where a wave doubles the cell.", "The dispersion's lines are in the reciprocal axes of the conventional cell, and run from Γ up to the wave that doubles the primitive cell. A point with * is interpolated, which is least sure for the lowest branches, and can make a real mode imaginary. At ζ = 0 the longitudinal modes have their shift for that direction. A mode with * that lies below the lowest calculated one may be the interpolation's own error.", "A negative frequency is an imaginary one.", "Wavevectors q are in the reciprocal axes of the conventional cell.", "The values leave out spin–orbit coupling.", "The remaining notes are on the crystal's structure and ground state.", "The gap in r²SCAN is typically 20 to 30% too narrow, by our tests."], "caution": "Some of these results are doubtful; see the notes after them.", "values": {"has_imaginary_modes": true, "most_imaginary_frequency_cm-1": -51, "most_imaginary_at": "q = (1, 0, 0)", "highest_frequency_cm-1": 799, "optical_frequencies_at_gamma_cm-1": [-49, 23, 50, 58, 59, 79, 80, 83, 90, 105, 109, 116, 118, 122, 125, 126, 129, 141, 150, 158, 163, 163, 168, 179, 187, 191, 196, 200, 212, 213, 229, 238, 247, 248, 256, 260, 266, 267, 285, 302, 316, 317, 318, 336, 347, 351, 363, 377, 394, 407, 428, 451, 472, 478, 480, 486, 514, 517, 524, 547, 549, 550, 550, 594, 599, 603, 633, 636, 645, 645, 710, 765, 774, 785, 785], "highest_longitudinal_frequency_at_gamma_cm-1": 799, "frequencies_at_zone_boundary_cm-1": {"q = (1, 0, 0)": [-51, 20, 25, 36, 42, 43, 49, 66, 70, 81, 93, 99, 100, 103, 113, 113, 117, 124, 132, 134, 142, 144, 164, 170, 170, 180, 187, 192, 192, 205, 210, 216, 225, 228, 238, 244, 256, 259, 260, 261, 276, 290, 294, 314, 316, 328, 330, 357, 357, 365, 393, 394, 430, 433, 446, 478, 490, 491, 502, 510, 514, 531, 533, 547, 550, 554, 602, 604, 620, 638, 643, 647, 710, 712, 774, 784, 786, 791], "q = (1/2, 1/2, 0)": [-49, -20, 48, 59, 61, 64, 66, 69, 77, 78, 83, 89, 108, 110, 111, 113, 124, 131, 137, 142, 144, 153, 156, 170, 174, 174, 188, 189, 191, 201, 206, 212, 212, 225, 231, 238, 250, 254, 260, 267, 273, 274, 290, 314, 326, 341, 358, 359, 370, 372, 381, 387, 427, 430, 451, 457, 470, 493, 498, 508, 522, 527, 550, 551, 574, 589, 590, 597, 626, 630, 640, 654, 666, 716, 762, 782, 785, 790], "q = (1/2, 1/2, 1/2)": [-29, -19, 33, 39, 67, 69, 76, 81, 81, 82, 86, 97, 106, 114, 117, 124, 128, 130, 130, 143, 152, 156, 164, 167, 172, 178, 178, 181, 189, 195, 209, 210, 218, 219, 240, 242, 252, 255, 259, 262, 285, 287, 310, 320, 321, 330, 335, 341, 362, 364, 394, 397, 416, 428, 464, 468, 482, 484, 499, 502, 512, 514, 555, 556, 556, 563, 610, 624, 630, 635, 643, 646, 673, 674, 777, 778, 788, 789], "q = (0, 0, 1/2)": [26, 26, 48, 48, 64, 64, 74, 74, 82, 82, 96, 96, 109, 109, 113, 113, 118, 118, 137, 137, 142, 142, 145, 145, 150, 150, 179, 179, 201, 201, 204, 204, 231, 231, 239, 239, 256, 256, 265, 265, 279, 279, 308, 308, 324, 324, 356, 356, 366, 366, 390, 390, 409, 409, 459, 459, 486, 486, 496, 496, 519, 519, 570, 570, 576, 576, 615, 615, 626, 626, 646, 646, 674, 674, 777, 777, 783, 783], "q = (1, 0, 1/2)": [27, 27, 48, 48, 64, 64, 71, 71, 80, 80, 98, 98, 106, 106, 118, 118, 126, 126, 133, 133, 139, 139, 144, 144, 162, 162, 171, 171, 195, 195, 207, 207, 237, 237, 243, 243, 250, 250, 261, 261, 277, 277, 313, 313, 330, 330, 346, 346, 372, 372, 382, 382, 421, 421, 461, 461, 475, 475, 506, 506, 512, 512, 574, 574, 576, 576, 603, 603, 627, 627, 653, 653, 673, 673, 776, 776, 785, 785]}, "dispersion_cm-1": {"(ζ, 0, 0)": {"ζ = 0": [-49, 0, 0, 0, 30, 50, 58, 59, 79, 83, 90, 101, 105, 109, 117, 122, 125, 125, 129, 131, 141, 151, 162, 163, 168, 179, 187, 191, 196, 200, 206, 212, 228, 235, 238, 247, 248, 260, 262, 266, 267, 292, 302, 316, 317, 318, 336, 347, 353, 363, 394, 407, 428, 432, 451, 472, 478, 480, 514, 517, 518, 524, 547, 549, 550, 550, 594, 599, 626, 636, 645, 645, 710, 712, 774, 785, 785, 791], "ζ = 1/2*": [-50, 16, 16, 31, 38, 49, 50, 57, 70, 90, 93, 98, 103, 108, 113, 114, 121, 125, 132, 133, 143, 146, 163, 165, 171, 180, 188, 191, 194, 203, 208, 213, 224, 233, 241, 242, 254, 257, 261, 265, 272, 291, 297, 315, 317, 322, 334, 352, 355, 364, 394, 401, 429, 433, 448, 478, 481, 484, 511, 514, 514, 526, 542, 547, 550, 553, 599, 600, 623, 637, 644, 646, 710, 712, 774, 784, 786, 791], "ζ = 1": [-51, 20, 25, 36, 42, 43, 49, 66, 70, 81, 93, 99, 100, 103, 113, 113, 117, 124, 132, 134, 142, 144, 164, 170, 170, 180, 187, 192, 192, 205, 210, 216, 225, 228, 238, 244, 256, 259, 260, 261, 276, 290, 294, 314, 316, 328, 330, 357, 357, 365, 393, 394, 430, 433, 446, 478, 490, 491, 502, 510, 514, 531, 533, 547, 550, 554, 602, 604, 620, 638, 643, 647, 710, 712, 774, 784, 786, 791]}, "(0, ζ, 0)": {"ζ = 0": [-49, 0, 0, 0, 23, 50, 59, 75, 80, 83, 87, 90, 105, 109, 116, 122, 125, 126, 129, 132, 141, 152, 158, 163, 163, 168, 179, 187, 191, 196, 205, 213, 214, 229, 238, 247, 249, 256, 260, 266, 267, 285, 307, 316, 317, 330, 336, 351, 363, 365, 377, 394, 428, 430, 472, 478, 480, 484, 486, 514, 524, 541, 547, 549, 550, 566, 594, 599, 603, 633, 645, 645, 710, 737, 765, 774, 785, 799], "ζ = 1/3*": [-58, 12, 40, 52, 58, 65, 67, 74, 78, 81, 87, 97, 102, 107, 112, 117, 123, 127, 138, 139, 145, 151, 158, 159, 165, 178, 180, 186, 192, 200, 212, 212, 221, 223, 228, 239, 248, 258, 259, 264, 269, 285, 291, 314, 326, 346, 349, 353, 368, 371, 375, 393, 427, 431, 458, 465, 466, 491, 493, 513, 524, 524, 549, 551, 577, 582, 583, 608, 617, 632, 635, 650, 680, 722, 762, 781, 784, 795], "ζ = 1/2*": [-49, -15, 49, 54, 60, 66, 66, 70, 75, 80, 85, 91, 105, 109, 112, 113, 124, 133, 134, 143, 145, 150, 158, 170, 173, 175, 188, 189, 190, 200, 205, 208, 219, 226, 226, 240, 251, 254, 260, 265, 271, 278, 290, 314, 326, 341, 357, 361, 369, 373, 381, 387, 422, 435, 451, 458, 467, 494, 497, 508, 522, 528, 550, 551, 574, 588, 589, 600, 629, 631, 632, 661, 663, 716, 761, 783, 784, 790], "ζ = 1": [-51, 20, 25, 36, 42, 43, 49, 66, 70, 81, 93, 99, 100, 103, 113, 113, 117, 124, 132, 134, 142, 144, 164, 170, 170, 180, 187, 192, 192, 205, 210, 216, 225, 228, 238, 244, 256, 259, 260, 261, 276, 290, 294, 314, 316, 328, 330, 357, 357, 365, 393, 394, 430, 433, 446, 478, 490, 491, 502, 510, 514, 531, 533, 547, 550, 554, 602, 604, 620, 638, 643, 647, 710, 712, 774, 784, 786, 791]}, "(0, 0, ζ)": {"ζ = 0": [-49, 0, 0, 0, 50, 51, 58, 59, 79, 83, 84, 90, 105, 109, 116, 117, 122, 125, 126, 129, 141, 151, 163, 163, 168, 171, 179, 187, 191, 196, 200, 212, 221, 238, 240, 247, 248, 258, 260, 266, 267, 302, 316, 317, 318, 328, 336, 347, 359, 363, 394, 407, 428, 431, 451, 472, 478, 480, 510, 514, 517, 524, 549, 550, 550, 594, 599, 601, 628, 636, 645, 645, 686, 710, 774, 776, 785, 785], "ζ = 1/4*": [-45, 30, 38, 48, 60, 70, 70, 72, 76, 85, 89, 97, 102, 106, 110, 115, 116, 128, 131, 135, 139, 143, 146, 152, 160, 165, 168, 192, 192, 201, 205, 210, 225, 234, 240, 244, 247, 255, 264, 271, 277, 288, 312, 314, 323, 329, 335, 351, 360, 368, 396, 400, 409, 426, 459, 462, 482, 487, 496, 510, 517, 522, 556, 558, 568, 588, 604, 617, 625, 630, 636, 653, 669, 705, 770, 778, 783, 787], "ζ = 1/2": [26, 26, 48, 48, 64, 64, 74, 74, 82, 82, 96, 96, 109, 109, 113, 113, 118, 118, 137, 137, 142, 142, 145, 145, 150, 150, 179, 179, 201, 201, 204, 204, 231, 231, 239, 239, 256, 256, 265, 265, 279, 279, 308, 308, 324, 324, 356, 356, 366, 366, 390, 390, 409, 409, 459, 459, 486, 486, 496, 496, 519, 519, 570, 570, 576, 576, 615, 615, 626, 626, 646, 646, 674, 674, 777, 777, 783, 783]}}, "density_of_states": {"bin_width_cm-1": 40, "percent_of_modes": [2, 8, 9, 10, 8, 7, 8, 4, 5, 5, 3, 4, 5, 3, 4, 5, 3, 1, 0, 5], "percent_imaginary": 1.3}, "mean_frequency_cm-1": null, "zero_point_energy_meV_per_atom": null, "vibrational_entropy_J_per_K_mol_atoms": null, "isochoric_heat_capacity_J_per_K_mol_atoms": null}, "structure": {"cell": {"a": 20.809, "b": 5.871, "c": 5.381, "beta": 92.55}, "sites": [["Zn", "8f", 0.2211, 0.151, 0.2226], ["Sn", "4e", 0, 0.185, 0.25], ["Ta", "8f", 0.126, 0.3408, 0.7149], ["O", "8f", 0.0692, 0.1136, 0.6157], ["O", "8f", 0.0822, 0.4126, 0.0193], ["O", "8f", 0.1825, 0.3877, 0.4173], ["O", "8f", 0.199, 0.1496, 0.8539]], "relaxed_in": "r²SCAN", "starting_structure": "a calculated one from the Materials Project"}, "ground_state": {"method": "r²SCAN", "program": "our DFT code", "energy_above_hull_meV_per_atom": 73, "magnetic_order": "none"}, "notes_on_the_results": {"notes": ["There are imaginary modes at 4 of the 6 wavevectors that were calculated. The lowest calculated mode is 51i cm⁻¹ at the zone-boundary point q = (1, 0, 0). It has 81% of its kinetic energy on Sn, and moves the atoms mostly along a. Sn moves furthest. So the crystal would distort at 0 K, unless zero-point motion prevents it. Heat can make such a structure stable, which harmonic phonons can't show.", "The sums over the modes don't count as values, since they need every mode to be real. With every imaginary mode, which is 1.3% of all, taken as a real one of the same size, the sums over the zone give a mean frequency of 322 cm⁻¹, a zero-point energy of 59.9 meV per atom, and at 298 K an entropy of 24.1 and a heat capacity of 19.7 J/(K·mol of atoms). The lowest gap in the spectrum runs from 737 to 761 cm⁻¹."]}, "run_times": {"this_property": ["Our DFT code, r²SCAN single point, 182 runs: from 8 s (26 atoms, 72 k-points) to 84 s (52 atoms, 36 k-points) on 16 vCPUs, summing to 1.9 h.", "Our DFT code, r²SCAN DFPT permittivity and Born charges with their ground state (26 atoms, 48 k-points, further k-points of its own for the field's response): 10 s on 16 vCPUs (AMD EPYC).", "phonopy, phonon spectrum and thermal properties from given force constants (26 atoms): 42 s on 4 vCPUs (Intel Xeon).", "phonopy, phonon density of states from given force constants (26 atoms): 17 s on 4 vCPUs (Intel Xeon).", "phonopy, phonon dispersion from given force constants (26 atoms): 3 s on 4 vCPUs (Intel Xeon).", "Together these used 31 vCPU-hours."]}}